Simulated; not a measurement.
{"formula": "Sc3Ru3AsP2", "space_group": "P-62m", "property": "Mössbauer parameters", "of": {"nucleus": "99Ru"}, "method": {"name": "r²SCAN", "program": "dft", "known_error": "In our tests its isomer shifts missed 11 measured ones by 0.06 mm/s on average, of a range of 1.9."}, "notes": ["The parameters are for atoms at rest. Velocities are for the γ ray of 89.4 keV. The coupling is eQVzz, for the excited level's tabulated quadrupole moment Q of +231 mb (Stone, IAEA, INDC(NDS)-0833, 2021).", "The isomer shift is against Ru metal, from the density at the nucleus by a straight line that is fitted to the measured shifts of 11 sites. Four of those are complex ions, which we calculated in salts of our own choice. We haven't compared this nucleus's calculated couplings with measured ones."], "values": {"sites": {"Ru": {"isomer_shift_mm_per_s": -0.46, "quadrupole_coupling_mm_per_s": -0.2, "Vzz_1e21_V_per_m2": -2.57, "asymmetry": 0.11, "Vzz_axis": "at right angles to c"}}}, "structure": {"cell": {"a": 6.546, "c": 3.726}, "sites": [["Sc", "3f", 0.4165, 0, 0], ["Ru", "3g", 0.7497, 0, 0.5], ["As", "1a", 0, 0, 0], ["P", "2d", "1/3", "2/3", 0.5]], "relaxed_in": "r²SCAN", "starting_structure": "a calculated one from the Open Quantum Materials Database"}, "ground_state": {"method": "r²SCAN", "program": "dft", "energy_above_hull_meV_per_atom": 53, "magnetic_order": "none"}, "notes_on_the_results": {"notes": ["By Löwdin's projections, Ru's d orbitals hold 7.54 electrons, and dxy + dx²−y² − (dxz + dyz)/2 − dz² is +0.03, with z along the axis of Vzz. These counts move charge from anions to cations, so they compare only between sites with like neighbours, and to about 0.03 electron. A positive imbalance makes Vzz more positive, but uneven p orbitals, which aren't counted, often outweigh it."]}, "run_times": {"this_property": ["r²SCAN single point with electric field gradients (9 atoms, 3,718 k-points): 27 s on 16 vCPUs (AMD EPYC).", "r²SCAN single point with electric field gradients (9 atoms, 1,700 k-points): 39 s on 4 vCPUs (AMD EPYC).", "r²SCAN single point (9 atoms, 832 k-points): 30 s on 4 vCPUs (AMD EPYC).", "Together these used 12 vCPU-minutes."]}}